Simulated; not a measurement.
{"material": "amorphous Zr₅₈Ta₃₀Nb₁₂ oxide", "nominal_atomic_percent": {"Nb": 3.74, "O": 68.85, "Ta": 9.35, "Zr": 18.07}, "how_its_cells_were_made": "The learned potential PET-MAD-S 1.6 cooled 6 melts of about 100 atoms (starting temperature 4000 to 4300 K) at 88 to 95 K/ps, with its pressure corrected to DFT's, to 45% of their starting temperature, and then to 300 K in a few ps. VASP, in r²SCAN+rVV10 without spin, then relaxed each glass's atoms and volume at 0 K. Springs kept the hot anions from pairing. So fast a quench leaves more disorder than a real glass has, and the composition may really crystallise or unmix.", "cell": "Number 6 of 6. One cell's values scatter about the glass's.", "atoms_in_the_cell": {"Nb": 3, "O": 66, "Ta": 9, "Zr": 18}, "structure": {"method": "A learned potential's quench, last relaxed in r²SCAN+rVV10 by our DFT code.", "cubic_cell_side_angstrom": 10.676, "positions_angstrom": {"Nb": [[1.17, 5.72, 1.15], [2.18, 1.13, 7.43], [9.99, 5.84, 3.5]], "O": [[2.88, 0.26, 4.18], [1.04, 0.29, 5.97], [10.25, 2.33, 4.97], [0.45, 1.84, 7.72], [5.12, 7.54, 2.11], [7.35, 6.63, 0.61], [5.35, 0.47, 5.43], [8.52, 1.81, 1.81], [0.05, 8.79, 8.76], [9.09, 7.53, 3.08], [7.87, 0.35, 10.63], [2.2, 5.18, 5.47], [4.41, 5.65, 4.03], [8.91, 8.7, 0.73], [5.93, 7.18, 5.81], [8.69, 7.34, 6.47], [4.8, 0.58, 2.21], [6.61, 4.21, 1.75], [2.15, 0.33, 9.13], [0.91, 7.89, 6.26], [1.02, 7.65, 0.59], [4.08, 1.6, 7.27], [7.16, 4.48, 5.67], [6.06, 2.08, 0.34], [6.16, 9.58, 1.04], [6.14, 9.03, 3.96], [0.65, 9.85, 3.51], [2.55, 7.58, 8.51], [6.59, 1.62, 3.49], [2.41, 3.22, 7.81], [0.38, 2.47, 10.14], [8.58, 4.26, 3.54], [7.97, 1.85, 5.92], [3.76, 8.27, 10.57], [0.15, 10.27, 0.14], [2.49, 10.25, 0.88], [9.43, 3.7, 7.4], [5.18, 8.64, 8.08], [8.86, 0.65, 8.46], [4.45, 3.38, 2.78], [0.68, 5.79, 7.68], [8.22, 3.61, 10.15], [5.89, 0.57, 8.65], [3.44, 7.67, 5.64], [0.8, 7.05, 2.95], [0.96, 1.74, 2.04], [3.12, 2.44, 0.26], [6.38, 6.49, 8.39], [0.85, 4.62, 2.98], [6.09, 3.38, 8.37], [9.87, 5.34, 1.44], [1.15, 4.98, 10.17], [3.35, 8.57, 3.42], [3.15, 10.04, 6.84], [2.91, 5.16, 1.6], [7.97, 10.14, 2.73], [6.73, 6.45, 3.53], [9.17, 6.1, 8.98], [9.13, 10.16, 5.36], [2.47, 2.61, 4.36], [4.86, 3.36, 5.27], [6.84, 9.71, 6.58], [8.27, 8.57, 8.67], [3.84, 5.6, 7.63], [5.05, 5.25, 10.25], [10.01, 5.31, 5.26]], "Ta": [[1.6, 1.35, 0.34], [10.01, 7.25, 7.8], [6.95, 7.88, 7.15], [4.94, 7.51, 4.11], [6.82, 0.69, 1.68], [2.29, 6.53, 6.73], [5.07, 10.44, 7.22], [9.13, 9.81, 9.85], [8.83, 3.68, 5.62]], "Zr": [[7.36, 5.46, 9.81], [2.13, 9.23, 5.04], [7.26, 1.9, 9.26], [4.19, 9.35, 1.65], [0.53, 3.77, 8.54], [7.21, 8.02, 2.08], [2.79, 4.46, 3.68], [4.51, 3.64, 7.2], [1.0, 1.27, 3.96], [4.72, 3.65, 0.78], [7.32, 10.66, 4.66], [10.53, 8.72, 2.07], [9.65, 0.9, 6.57], [6.21, 4.55, 3.81], [1.88, 8.98, 9.92], [4.41, 1.6, 4.01], [8.55, 3.65, 1.53], [4.44, 6.97, 9.16]]}}, "density": {"method": "The volume that VASP's r²SCAN+rVV10 gave after the learned potential's quench.", "known_error": "It was 4% from the measured density (root mean square) in 45 oxide glasses and dense films.", "g_per_cm3": 6.28}, "thermal_conductivity": {"method": "Calculated by the harmonic theory of Allen and Feldman, in r²SCAN+rVV10 without spin, by our plane-wave PAW DFT code. That relaxed the cell's atoms again at its volume, to 0.003 eV/Å, and found its force constants by perturbation theory, at 500 eV and Γ. They were interpolated to 4×4×4 wavevectors, with the long-ranged forces of the Born charges. A mode's diffusivity sums its couplings to the others by the heat flux, and we gave that sum's delta function a Gaussian's standard deviation of 1.2 meV, which is four spacings of the lower half of the modes. The modes have Bose–Einstein statistics, and the structure is frozen at every temperature. Anharmonicity, the long free paths of sound waves, any electrons' heat and a film's interfaces are left out.", "known_error": "It usually reads low, and it failed its check on films. For about 55 bulk oxide glasses at room temperature, it gave a median 0.8 of the measured value, and 0.65 to 1.1 for eight in ten. About a quarter of those were measured as diffusivities, which we multiplied by our own heat capacities. For 19 oxide and nitride films the median was 0.8 too, but that range was 0.5 to 1.6, and it predicted the changes between one laboratory's films no better than assuming none. In–Zn and In–Ga–Zn oxides read 0.45 to 0.75, and no oxide of Hf or Zr could be checked. Other temperatures are nearly unchecked, and the cold values can be much lower still, as Si₃N₄'s was at 100 K.", "at_300_k_w_per_m_k": 0.88, "along_x_y_and_z_at_300_k_w_per_m_k": [0.833, 0.886, 0.922], "by_temperature_w_per_m_k": {"100 K": 0.416, "150 K": 0.591, "200 K": 0.72, "250 K": 0.813, "300 K": 0.88, "400 K": 0.964, "500 K": 1.01, "600 K": 1.04}}, "dielectric_response": {"method": "Perturbation theory in r²SCAN+rVV10 by our DFT code, on a shifted 2×2×2 mesh, with the ions' part from the harmonic modes at Γ. One soft mode can dominate that part in a cell.", "known_error": "These weren't themselves checked against measurements. In 356 oxide cells both constants were a median 2% above those of a method in VASP, whose static constant erred by about 25% against measured oxides. That one was 1.6 to 1.8 times too high for five of nine films with much La or Zr, and only 0.4 to 0.6 of the four highest measured constants, those of Nb₂O₅, SrTa₂O₆, LaLuO₃ and a bismuth borate.", "electronic_dielectric_constant": 4.66, "static_dielectric_constant": 21.6, "mean_born_charges_e": {"Nb": 5.24, "O": -2.52, "Ta": 6.15, "Zr": 5.3}}, "run_times": ["r²SCAN+rVV10 relaxation, perturbation theory with a field and Allen–Feldman sums in our DFT code (96 atoms): 497 s on 16 vCPUs (AMD EPYC)."]}